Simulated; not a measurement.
{"title": "Selective deposition: HfCl₄ [hafnium tetrachloride] on a layer of the inhibitor BuPO₃H₂ [butylphosphonic acid] on amorphous HfO₂ with 6.7 OH per nm²", "layer": {"each_molecule_binds_by": "BuPO₃H₂ + OH* → PC₄H₁₀O₃* + H₂O", "molecules_in_the_full_cell": 4, "molecules_per_nm2": 3.3, "note": "The layer is taken as given here, whether or not it would form and last at a process's temperature. Its groups differ in their H atoms, and by their shortest bonds the cell has 2 PC₄H₁₀O₃, 1 PC₄H₁₁O₃ and 1 PC₄H₉O₃."}, "notation": "A star marks what is bound to the surface, and an inhibitor's group is written as its formula in square brackets.", "series": [{"series": "Selective deposition: HfCl₄ [hafnium tetrachloride] on a layer of BuPO₃H₂ [butylphosphonic acid] on each surface", "what_changes": "the surface"}, {"series": "Selective deposition: each precursor on a layer of BuPO₃H₂ [butylphosphonic acid] on amorphous HfO₂ with 6.7 OH per nm²", "what_changes": "the precursor"}, {"series": "Selective deposition: HfCl₄ [hafnium tetrachloride] on a layer of each inhibitor on amorphous HfO₂ with 6.7 OH per nm²", "what_changes": "the inhibitor"}], "method": {"slab": "The slab was cut from a glass that the learned potential PET-MAD-S 1.6 quenched from the melt, and that r²SCAN+rVV10 relaxed to zero stress. Its lower part is held, and carries three split water molecules. That potential placed the water, and annealed the slab, and r²SCAN+rVV10 then chose among several forms. Learned potentials proposed the layer's packing. For this record DFT relaxed all but the 49 held atoms of the slab's 169 (Hf₂₈P₄C₁₆H₅₀O₇₁), in a periodic cell of 11.05 by 10.82 Å at 92° (1.19 nm²) that is 32.5 Å high. Those atoms and that height are the full layer's.", "dft": "Plane-wave PAW DFT, with a cutoff of 540 eV (around which the plane waves fade out), the Γ point alone, Gaussian smearing of 0.01 eV and a dipole correction. Each gas is one molecule in a box, at the same cutoff. Structures were converged on r²SCAN+rVV10's own forces, to 0.05 eV/Å, or at worst 0.1, unless a doubt says otherwise, by our optimiser, in which a learned potential only chooses the next point. Each energy is then a single point with a search for lower electronic states, magnetic ones included. The values in HSE06-D3(BJ), optB88-vdW, rev-vdW-DF2 and ωB97M-V are such single points on r²SCAN+rVV10's structures, and not those methods' own minima or saddles.", "search": "The structures were proposed by the potential PET-MAD (PET-MAD-S 1.6, learned from r²SCAN without spin), with D3(BJ) added. For binding, the whole precursor was dropped on the layer from up to 32 starts, and the lowest were briefly annealed with the layer. A reaction's own start counts as bound too, unless the potential's way in to it has a hump that would hinder it. A lower start behind such a hump is noted, or listed as a reaction if it binds by over 1.8 eV. Each search's energies count from the lowest, in DFT, of a few forms of the layer alone, among them any lower one that it had itself made. These reactions were searched, unless a note says otherwise: the sort that is fastest on the clean face and up to two others, at the roomiest places that the layer leaves, and the likeliest of a few sorts of attack on the inhibitor. For each, the precursor was lowered into the layer from up to 32 starts, held with its bonds half made, and annealed. The lowest structures were climbed to saddles, or scanned along those bonds. Where the top was low, the precursor was also drawn back out by stages, to look for a higher point on its way in. DFT then converged the best path's top and its products, but didn't follow the path between them. A saddle has a negative curvature in DFT along the reacting bonds, and may have soft unstable motions besides. Where none was reached, the top is a structure that springs held, without the springs' energy, which can lie above or below the true saddle. Where the way in has a top too, the values are for the one whose free energy at 500 K is estimated to be higher, and each rate takes whichever is higher by its own method and temperature. A second learned potential also annealed some of the best structures, and its structure is used where DFT found that clearly lower. Where that had lowered a saddle much, its products were also relaxed from there, and are given if they're clearly lower. A lower pose or path, or another reaction altogether, may exist.", "states": "All of these are r²SCAN+rVV10's, unless a key names another method. An atom's number is its place in the cell, and a bonded neighbour is any atom within about 1.3 times the sum of the covalent radii, which at a saddle can be a mere contact. Energies count from the surface before the step, with any arriving gas far away. A slab's gap and edges are those of the whole thin slab at its k-points, surface states and underside included, so they aren't the material's own. The dipole is the whole cell's, and is positive where its positive end is on top. The room above a site is the mean distance to the inhibitors' nearest heavy atom from points 1.5, 3 and 4.5 Å above it, each counted up to 6 Å. Positions are those of the precursor and the atoms that hold it, with the vacuum along +z.", "rates": "Rates are by transition-state theory, from each named method's energies on r²SCAN+rVV10's structures, with a value for each temperature. The spread is the range of the methods' logarithms. rev-vdW-DF2 and optB88-vdW are close kin, so their agreement shows little. Gases are ideal, with their translation, rigid rotation, symmetry number and spin. Calculated vibrations are r²SCAN+rVV10's harmonic ones, of the whole molecule and of the surface's light atoms that it engages. A small imaginary one counts as real, and any under 50 cm⁻¹ is raised to that. Vibrations from the clean face are r²SCAN+rVV10's harmonic ones for the same sort of state without the inhibitor, so they leave out any entropy that crowding takes. Estimated vibrations come from a rule of ours, which turns a gas's rigid motions into soft vibrations and is fitted to calculated ones, so their prefactors are only typical ones. On 919 calculated states, most of them outside that fit, it misses the free energy's thermal part by 12% on average (about 13-fold in a rate at 280 °C), and by far more with bulky ligands, so it's shifted to match a like calculated state where there is one. Every site is taken to cover 0.2 nm², to match the calculated one, to ignore its neighbours and to trap each molecule that strikes it while it's empty. Desorption follows from that by detailed balance. “At once” marks a constant over kT/h, about 10¹³ s⁻¹, where this theory fails and no spread is given. A reaction's rate is how fast an unreacted site is converted for good, if that were its only reaction. A product can fall back until its by-product leaves, or until a further step uses it up, which is assumed to take a second. Only the time that a site spends unreacted is counted, so a rate can exceed that step's. The rate includes the wait for a molecule, so it can't exceed the collisions, and methods that all reach that limit may still differ on the barrier. Tunnelling, other conformers and a weakly bound molecule's free gliding are left out, so the spread isn't the whole error. These are single steps on an ideal face, and not rates of growth. An unbonded top on the way in has a loose molecule's estimate, plus 0.14 eV at 500 K, which is the mean excess of six such tops' own vibrations on oxides."}, "known_errors": ["This method's transition states missed our check against measurements: r²SCAN+rVV10 put 18 of 19, mostly of small molecules on silicon and metals, lower against the gas than experiments do, and was off by 0.38 eV on average (76% of their mean size, or 3.7 decades in a rate at 250 °C), and rev-vdW-DF2 by 0.30 eV (59%). A second check judged r²SCAN+rVV10's mean errors by pass marks that we fixed beforehand. Its measurements are mostly of small molecules, and its desorptions mostly of weakly bound ones, near 200 K. The 55 free-energy barriers to desorption from metals were 22% off, mostly too high, which passes, but is no better than guessing one value for all (rev-vdW-DF2 was 30% off, mostly too low, and misses). Without Au and Ag r²SCAN+rVV10's error is 32%, which would miss. The 31 on bare oxides and graphite were 18% off, which passes (rev-vdW-DF2 was 29% off, and misses). The 20 prefactors of desorption were 1.5 decades off, mostly too high, which only just passes, but is no better than guessing one value for all. The 16 free-energy barriers to a first reaction on metals were 26% off, mostly too low, which misses (rev-vdW-DF2 was 26% off, mostly too low, and misses). The 14 free-energy barriers to a layer's decomposition on metals were 51% off, mostly too high, which misses, and is no better than guessing one value for all (rev-vdW-DF2 was 50% off, and misses). The worst was four times too high, in a perfect layer that left its fragments no free site, and 3 more layers gave no value. The 10 chances that a precursor reacts at a collision were 4.2 decades off, too high in 8, which misses, and is no better than guessing one value for all (rev-vdW-DF2 was 4.0 decades off, too high in 8, and misses). About half of those references are our estimates from the dose that saturates a face, whereas the calculation is for its best site. The 12 chances that H₂ or CH₄ reacts at a collision with a metal were 1.6 decades off, too high in 12, which passes (rev-vdW-DF2 was 1.0 decades off, too high in 10, and passes). The 43 full layers' densities were 27% off, which misses. On metals the outcome was right for 42 of 43 molecules that react on heating, and 18 of 27 that leave whole, which misses. Another 5 of its slowest cases hadn't ended. No rate was checked for a precursor of Mo, Ru or Hf, on a native oxide, or for any precursor on a layer.", "The layer is one packing in a small periodic cell, on an ideal slab, and a missing molecule repeats in every cell. A real layer has a range of gaps, and boundaries and dirt, and can spread aside to make room. A co-reactant can also change it, as by hydrolysing a silane's remaining ligands. So these numbers don't say whether a real film grows. No barrier in a layer has been checked against a measurement.", "Forty cases on layers were searched again, from another seed and with twice the effort. In r²SCAN+rVV10, 76 bound states moved by 0.06 eV on average (5% of the binding), and three were lower by 0.2 to 0.9 eV. 126 reactions' tops moved by 0.15 eV (13% of their mean distance from the gas's level): 12 were lower by 0.2 to 1.3 eV, and 14 higher by 0.2 to 1.0. So the fastest rate at 250 °C moved over a hundredfold on 17 of 75 faces. Both searches share their potentials and their rules for sites, and can miss the same path.", "Outside the rates, energies are electronic ones, extrapolated to no smearing, with no zero-point, thermal or entropy terms and no spin–orbit coupling. They hold for this slab and coverage, and the slab's size wasn't varied for this case.", "These are calculated steps on ideal slabs, and no forecast of whether or where a film grows, even where the methods agree. A rule that we built on such steps called 22 of 50 published cases of selective deposition rightly (44%), where always saying “no selectivity” gets 25."], "doubts": ["This is one patch of 1.2 nm² of one glass, whose sites differ from each other and from other patches'."], "on_the_full_layer": {"the_layer_alone": {"room_above_the_roomiest_site_Å": 2.7, "gap_eV": {"r²SCAN+rVV10": 4.33, "HSE06-D3(BJ)": 5.45}, "band_edges_from_the_vacuum_eV": {"r²SCAN+rVV10": {"highest_filled": -5.91, "lowest_empty": -1.58}, "HSE06-D3(BJ)": {"highest_filled": -6.63, "lowest_empty": -1.18}}, "dipole_e_Å": 0.32}, "binding": {"doubts": ["Some of these results are doubtful; see the notes after them."], "value": {"quantity": "adsorption energy of the whole precursor, which is negative where it binds", "eV": {"r²SCAN+rVV10": -1.3, "HSE06-D3(BJ)": -1.36, "optB88-vdW": -1.25, "rev-vdW-DF2": -0.95, "ωB97M-V": -1.57}, "agreement": "The slab's 5 methods with dispersion agree on the sign, and span 0.62 eV, or 48% of r²SCAN+rVV10's value."}, "held_by": "bonding of its Hf to an inhibitor's O, hydrogen bonding of its Cl to an inhibitor's H and hydrogen bonding of its Cl to the face's H", "shortest_distances_Å": {"its Cl to an inhibitor's H": 1.97, "its Hf to an inhibitor's O": 2.03}, "height_of_its_Hf_above_the_undisturbed_layer's_highest_heavy_atom_Å": -1.0, "bader_charge_of_the_bound_molecule_e": -0.07, "notes_on_the_results": {"doubts": ["The whole precursor also has a lower state between the inhibitors. In r²SCAN+rVV10 it lies at -1.39 eV from the gas, and a held structure on that way in at -0.32. The rates don't wait in it, and so may be too high where it's cool."]}}, "reactions": [{"sort": "exchange of its Cl with the face's O–H", "equation": "O–H* + HfCl₄ → O–HfCl₃* + HCl"}, {"sort": "scission of its Hf–Cl bond", "equation": "HfCl₄ → HfCl₃* + Cl*"}, {"sort": "an attack at the inhibitor's own O–H", "equation": "[C₄H₁₀O₃P]H* + HfCl₄ → [C₄H₁₀O₃P]HfCl₃* + HCl", "outcome": "DFT converged a saddle. On the way in between the inhibitors, the potential found no hump that lay above both its own top of the reaction and a level 1.1 eV under the gas.", "doubts": ["Some of these results are doubtful; see the notes after them."], "values": [{"quantity": "energy of the saddle, from the layer and the gas apart", "eV": {"r²SCAN+rVV10": -0.78, "HSE06-D3(BJ)": -0.82, "optB88-vdW": -0.77, "rev-vdW-DF2": -0.47, "ωB97M-V": -0.94}, "agreement": "The slab's 5 methods with dispersion agree on the sign, and span 0.47 eV, or 60% of r²SCAN+rVV10's value."}, {"quantity": "barrier, from the bound precursor to the saddle", "eV": {"r²SCAN+rVV10": 0.52, "HSE06-D3(BJ)": 0.54, "optB88-vdW": 0.49, "rev-vdW-DF2": 0.47, "ωB97M-V": 0.63}, "agreement": "The slab's 5 methods with dispersion span 0.16 eV, or 31% of r²SCAN+rVV10's value."}, {"quantity": "reaction energy with all the products on the surface, from the layer and the gas apart", "eV": {"r²SCAN+rVV10": -0.9, "HSE06-D3(BJ)": -0.97, "optB88-vdW": -0.9, "rev-vdW-DF2": -0.58, "ωB97M-V": -1.21}, "agreement": "The slab's 5 methods with dispersion agree on the sign, and span 0.63 eV, or 70% of r²SCAN+rVV10's value."}, {"quantity": "reaction energy with its last product in the gas, from the layer and the gas apart", "eV": {"r²SCAN+rVV10": -0.67, "HSE06-D3(BJ)": -0.82, "optB88-vdW": -0.7, "rev-vdW-DF2": -0.46, "ωB97M-V": -0.96}, "agreement": "The slab's 5 methods with dispersion agree on the sign, and span 0.50 eV, or 75% of r²SCAN+rVV10's value."}], "states": [{"state": "the reaction's top", "energy_eV": -0.78, "lengths_Å": {"H115–Cl171": 1.44, "Hf170–O159": 2.2, "O159–H115": 1.38, "Hf170–Cl171": 2.71}, "height_of_its_Hf_above_the_undisturbed_layer's_highest_heavy_atom_Å": -1.4, "bonded_neighbours_Å": {"H115": "Cl171 1.44", "O159": "P156 1.56, Hf170 2.20", "Hf170": "O104 1.95, O159 2.20, Cl172 2.36, Cl174 2.40, Cl173 2.46, Cl171 2.71", "Cl171": "H115 1.44, Hf170 2.71"}, "bader_charges_e": {"H115": 0.49, "O159": -1.49, "Hf170": 2.59, "Cl171": -0.53}, "gap_eV": {"r²SCAN+rVV10": 4.09, "HSE06-D3(BJ)": 5.2}, "dipole_e_Å": -0.11}, {"state": "the products on the surface", "energy_eV": -0.9, "lengths_Å": {"H115–Cl171": 1.29, "Hf170–O159": 2.05, "O159–H115": 2.54, "Hf170–Cl171": 2.84}, "height_of_its_Hf_above_the_undisturbed_layer's_highest_heavy_atom_Å": -1.5, "bonded_neighbours_Å": {"H115": "Cl171 1.29", "O159": "P156 1.54, Hf170 2.05", "Hf170": "O104 1.94, O159 2.05, Cl172 2.40, Cl174 2.41, Cl173 2.47, Cl171 2.84", "Cl171": "H115 1.29, Hf170 2.84"}, "bader_charges_e": {"H115": 0.34, "O159": -1.52, "Hf170": 2.61, "Cl171": -0.3}, "gap_eV": {"r²SCAN+rVV10": 4.22, "HSE06-D3(BJ)": 5.33}, "dipole_e_Å": 0.08}, {"state": "the surface without what leaves", "energy_eV": -0.67, "lengths_Å": {"Hf170–O159": 1.99}, "height_of_its_Hf_above_the_undisturbed_layer's_highest_heavy_atom_Å": -1.3, "bonded_neighbours_Å": {"O159": "P156 1.54, Hf170 1.99", "Hf170": "O159 1.99, O104 2.03, Cl174 2.36, Cl172 2.39, Cl173 2.43"}, "bader_charges_e": {"O159": -1.49, "Hf170": 2.59}, "gap_eV": {"r²SCAN+rVV10": 4.31, "HSE06-D3(BJ)": 5.43}, "dipole_e_Å": -0.19}], "positions_Å": {"the reaction's top": "O104 4.35 6.57 19.18; H115 7.82 7.00 21.04; P156 8.07 7.77 18.57; O159 7.28 7.20 19.78; Hf170 5.51 6.31 20.73; Cl171 7.64 6.54 22.39; Cl172 4.06 5.25 22.27; Cl173 4.84 8.51 21.58; Cl174 6.40 4.19 20.04"}, "notes_on_the_results": {"doubts": ["Its saddle wasn't followed down to the reactants and the products."]}}], "rates": {"celsius": [150, 250, 350], "gas_pressure_Pa": 10, "log10_collisions_with_a_site_per_second": [4.2, 4.1, 4.1], "the_whole_molecule": {"vibrations": "estimated", "entropy_of_adsorption_J_per_mol_K_at_250_C_and_1_bar": -183, "desorption": {"log10_prefactor_per_second_at_250_C": 17.5, "arrhenius_activation_energy_eV_at_250_C": {"r²SCAN+rVV10": 1.23, "rev-vdW-DF2": 0.88, "optB88-vdW": 1.18, "HSE06-D3(BJ)": 1.29, "ωB97M-V": 1.5}, "log10_rate_constant_per_second": {"r²SCAN+rVV10": [2.8, 5.6, 7.5], "rev-vdW-DF2": [7.0, 9.0, 10.4], "optB88-vdW": [3.3, 6.0, 7.9], "HSE06-D3(BJ)": [2.0, 5.0, 7.0], "ωB97M-V": [-0.5, 3.0, 5.3], "spread": [7.5, 6.0, 5.1]}}, "log10_share_of_sites_taken_if_it_did_not_react": {"r²SCAN+rVV10": [0.0, -1.5, -3.4], "rev-vdW-DF2": [-2.8, -4.9, -6.3], "optB88-vdW": [-0.1, -1.9, -3.8], "HSE06-D3(BJ)": [0.0, -0.9, -2.9], "ωB97M-V": [0.0, 0.0, -1.2], "spread": [2.8, 4.9, 5.1]}}, "reactions": [{"equation": "O–H* + HfCl₄ → O–HfCl₃* + HCl"}, {"equation": "HfCl₄ → HfCl₃* + Cl*"}, {"equation": "[C₄H₁₀O₃P]H* + HfCl₄ → [C₄H₁₀O₃P]HfCl₃* + HCl, where the inhibitor's group is in square brackets", "vibrations": "calculated and estimated", "over_its_transition_state_from_the_bound_molecule": {"log10_prefactor_per_second_at_250_C": 13.1, "arrhenius_activation_energy_eV_at_250_C": {"r²SCAN+rVV10": 0.52, "rev-vdW-DF2": 0.47, "optB88-vdW": 0.48, "HSE06-D3(BJ)": 0.53, "ωB97M-V": 0.62}, "log10_rate_constant_per_second": {"r²SCAN+rVV10": [7.0, 8.1, 8.9], "rev-vdW-DF2": [7.6, 8.6, 9.3], "optB88-vdW": [7.4, 8.5, 9.2], "HSE06-D3(BJ)": [6.8, 8.0, 8.8], "ωB97M-V": [5.7, 7.1, 8.1], "spread": [1.9, 1.5, 1.2]}}, "log10_reverse_rate_constant_per_second": {"r²SCAN+rVV10": [10.5, 10.8, 11.1], "rev-vdW-DF2": [10.8, 11.1, 11.3], "optB88-vdW": [10.4, 10.8, 11.0], "HSE06-D3(BJ)": [10.2, 10.6, 10.9], "ωB97M-V": [8.8, 9.5, 9.9], "spread": [2.0, 1.6, 1.4]}, "log10_chance_that_a_colliding_molecule_reacts_before_it_leaves": {"r²SCAN+rVV10": [0.0, 0.0, 0.0], "rev-vdW-DF2": [-0.1, -0.5, -1.0], "optB88-vdW": [0.0, 0.0, 0.0], "HSE06-D3(BJ)": [0.0, 0.0, 0.0], "ωB97M-V": [0.0, 0.0, 0.0], "spread": [0.1, 0.5, 1.0]}, "log10_rate_per_site_per_second_if_it_were_the_only_reaction": {"r²SCAN+rVV10": [4.2, 4.1, 4.1], "rev-vdW-DF2": [4.1, 3.6, 3.0], "optB88-vdW": [4.2, 4.1, 4.1], "HSE06-D3(BJ)": [4.2, 4.1, 4.1], "ωB97M-V": [4.1, 4.1, 4.1], "spread": [0.1, 0.5, 1.1]}}]}}, "on_the_layer_with_one_molecule_missing": {"the_layer_alone": {"room_above_the_roomiest_site_Å": 3.7, "gap_eV": {"r²SCAN+rVV10": 4.31, "HSE06-D3(BJ)": 5.43}, "band_edges_from_the_vacuum_eV": {"r²SCAN+rVV10": {"highest_filled": -5.75, "lowest_empty": -1.44}, "HSE06-D3(BJ)": {"highest_filled": -6.47, "lowest_empty": -1.04}}, "dipole_e_Å": 0.43}, "binding": {"doubts": ["Some of these results are doubtful; see the notes after them."], "value": {"quantity": "adsorption energy of the whole precursor, which is negative where it binds", "eV": {"r²SCAN+rVV10": -1.84, "HSE06-D3(BJ)": -1.96, "optB88-vdW": -1.82, "rev-vdW-DF2": -1.52, "ωB97M-V": -2.09}, "agreement": "The slab's 5 methods with dispersion agree on the sign, and span 0.57 eV, or 31% of r²SCAN+rVV10's value."}, "held_by": "bonding of its Hf to an inhibitor's O, bonding of its Hf to an inhibitor's P and hydrogen bonding of its Cl to the face's H", "shortest_distances_Å": {"its Hf to an inhibitor's P": 2.88, "its Hf to an inhibitor's O": 2.17}, "height_of_its_Hf_above_the_undisturbed_layer's_highest_heavy_atom_Å": -2.6, "bader_charge_of_the_bound_molecule_e": -0.11, "changes_among_the_surface's_own_bonds": "O124–H135 parted", "notes_on_the_results": {"doubts": ["A proton of the surface has already moved in the bound state, from which no path was searched, so a barrier from it is an upper limit, and a rate that waits on it a lower one."]}}, "reactions": [{"sort": "exchange of its Cl with the face's O–H", "equation": "O–H* + HfCl₄ → O–HfCl₃* + HCl", "outcome": "DFT converged a saddle. On the way in between the inhibitors, the potential found no hump that lay above both its own top of the reaction and a level 1.1 eV under the gas.", "doubts": ["Some of these results are doubtful; see the notes after them."], "values": [{"quantity": "energy of the saddle, from the layer and the gas apart", "eV": {"r²SCAN+rVV10": -1.6, "HSE06-D3(BJ)": -1.77, "optB88-vdW": -1.53, "rev-vdW-DF2": -1.23, "ωB97M-V": -1.88}, "agreement": "The slab's 5 methods with dispersion agree on the sign, and span 0.65 eV, or 41% of r²SCAN+rVV10's value."}, {"quantity": "barrier, from the bound precursor to the saddle", "eV": {"r²SCAN+rVV10": 0.24, "HSE06-D3(BJ)": 0.19, "optB88-vdW": 0.3, "rev-vdW-DF2": 0.28, "ωB97M-V": 0.2}, "agreement": "The slab's 5 methods with dispersion span 0.11 eV, or 46% of r²SCAN+rVV10's value."}, {"quantity": "that top less the same reaction's on the clean face, each from its own reactants apart, in its own cell and at its own best site, which needn't be the same one", "eV": {"r²SCAN+rVV10": 0.04, "HSE06-D3(BJ)": -0.01, "optB88-vdW": -0.04, "rev-vdW-DF2": 0.08, "ωB97M-V": -0.28}, "agreement": "The slab's 5 methods with dispersion disagree on the sign, and span 0.36 eV, about a value near zero."}, {"quantity": "reaction energy with its last product in the gas, from the layer and the gas apart", "eV": {"r²SCAN+rVV10": -1.24, "HSE06-D3(BJ)": -1.43, "optB88-vdW": -1.17, "rev-vdW-DF2": -0.98, "ωB97M-V": -1.49}, "agreement": "The slab's 5 methods with dispersion agree on the sign, and span 0.51 eV, or 41% of r²SCAN+rVV10's value."}], "states": [{"state": "the reaction's top", "energy_eV": -1.6, "lengths_Å": {"H117–Cl156": 1.3, "Hf154–O94": 2.09, "O94–H117": 2.07, "Hf154–Cl156": 4.14}, "height_of_its_Hf_above_the_undisturbed_layer's_highest_heavy_atom_Å": -4.2, "bonded_neighbours_Å": {"O94": "H95 0.97, Hf154 2.09, Hf71 2.20", "H117": "Cl156 1.30", "Hf154": "O106 2.03, O94 2.09, O97 2.23, Cl158 2.41, Cl155 2.43, Cl157 2.43", "Cl156": "H117 1.30"}, "bader_charges_e": {"O94": -1.3, "H117": 0.37, "Hf154": 2.64, "Cl156": -0.38}, "gap_eV": {"r²SCAN+rVV10": 4.23, "HSE06-D3(BJ)": 5.36}, "dipole_e_Å": -0.13}, {"state": "the surface without what leaves", "energy_eV": -1.24, "lengths_Å": {"Hf154–O94": 2.05}, "height_of_its_Hf_above_the_undisturbed_layer's_highest_heavy_atom_Å": -4.3, "bonded_neighbours_Å": {"O94": "H95 0.97, Hf154 2.05, Hf71 2.14", "Hf154": "O94 2.05, O106 2.06, O97 2.24, Cl158 2.41, Cl155 2.43, Cl157 2.45"}, "bader_charges_e": {"O94": -1.3, "Hf154": 2.65}, "gap_eV": {"r²SCAN+rVV10": 4.32, "HSE06-D3(BJ)": 5.44}, "dipole_e_Å": -0.17}], "positions_Å": {"the reaction's top": "Hf71 7.45 6.71 15.35; O94 7.17 7.82 17.23; H95 6.82 8.73 17.12; O97 6.86 5.35 17.06; O106 4.68 6.90 18.64; H117 8.91 8.54 18.09; Hf154 6.68 6.63 18.88; Cl155 6.11 4.64 20.16; Cl156 9.54 9.60 18.49; Cl157 6.52 8.66 20.20; Cl158 9.02 6.31 19.37"}, "notes_on_the_results": {"doubts": ["Its saddle wasn't followed down to the reactants and the products.", "In DFT its products didn't keep the equation's bonds while they lay together on the surface, so only their energy apart is given."]}}, {"sort": "scission of its Hf–Cl bond", "equation": "HfCl₄ → HfCl₃* + Cl*", "outcome": "DFT converged a saddle. On the way in between the inhibitors, the potential found no hump that lay above both its own top of the reaction and a level 1.1 eV under the gas.", "doubts": ["Some of these results are doubtful; see the notes after them."], "values": [{"quantity": "energy of the saddle, from the layer and the gas apart", "eV": {"r²SCAN+rVV10": -1.72, "HSE06-D3(BJ)": -1.91, "optB88-vdW": -1.65, "rev-vdW-DF2": -1.42, "ωB97M-V": -1.88}, "agreement": "The slab's 5 methods with dispersion agree on the sign, and span 0.49 eV, or 28% of r²SCAN+rVV10's value."}, {"quantity": "barrier, from the bound precursor to the saddle", "eV": {"r²SCAN+rVV10": 0.12, "HSE06-D3(BJ)": 0.05, "optB88-vdW": 0.18, "rev-vdW-DF2": 0.1, "ωB97M-V": 0.2}, "agreement": "The slab's 5 methods with dispersion span 0.15 eV, or 125% of r²SCAN+rVV10's value."}, {"quantity": "that top less the same reaction's on the clean face, each from its own reactants apart, in its own cell and at its own best site, which needn't be the same one", "eV": {"r²SCAN+rVV10": 0.55, "HSE06-D3(BJ)": 0.46, "optB88-vdW": 0.36, "rev-vdW-DF2": 0.35, "ωB97M-V": 0.67}, "agreement": "The slab's 5 methods with dispersion agree on the sign, and span 0.32 eV, or 58% of r²SCAN+rVV10's value."}, {"quantity": "reaction energy with all the products on the surface, from the layer and the gas apart", "eV": {"r²SCAN+rVV10": -1.86, "HSE06-D3(BJ)": -2.07, "optB88-vdW": -1.84, "rev-vdW-DF2": -1.59, "ωB97M-V": -2.01}, "agreement": "The slab's 5 methods with dispersion agree on the sign, and span 0.48 eV, or 26% of r²SCAN+rVV10's value."}], "states": [{"state": "the reaction's top", "energy_eV": -1.72, "lengths_Å": {"Hf154–O72": 2.27, "Cl155–Hf73": 3.92, "Hf154–Cl155": 2.55}, "height_of_its_Hf_above_the_undisturbed_layer's_highest_heavy_atom_Å": -3.4, "bonded_neighbours_Å": {"O72": "H93 0.97, Hf74 2.26, Hf154 2.27, Hf55 2.32", "Hf73": "O59 1.96, O76 2.06, O77 2.08, O63 2.09, O66 2.17, O67 2.24", "Hf154": "O123 2.14, O72 2.27, Cl157 2.34, Cl158 2.37, Cl156 2.38, Cl155 2.55", "Cl155": "Hf154 2.55"}, "bader_charges_e": {"O72": -1.3, "Hf73": 2.68, "Hf154": 2.56, "Cl155": -0.72}, "gap_eV": {"r²SCAN+rVV10": 4.22, "HSE06-D3(BJ)": 5.33}, "dipole_e_Å": -0.47}, {"state": "the products on the surface", "energy_eV": -1.86, "lengths_Å": {"Hf154–O72": 2.11, "Cl155–Hf73": 2.59, "Hf154–Cl155": 4.08}, "height_of_its_Hf_above_the_undisturbed_layer's_highest_heavy_atom_Å": -3.5, "bonded_neighbours_Å": {"O72": "H93 0.97, Hf154 2.11, Hf74 2.30, Hf55 2.51", "Hf73": "O59 2.03, O76 2.05, O63 2.10, O77 2.15, O66 2.24, O67 2.26, Cl155 2.59", "Hf154": "O72 2.11, O123 2.11, Cl157 2.31, Cl156 2.34, Cl158 2.37", "Cl155": "Hf73 2.59"}, "bader_charges_e": {"O72": -1.31, "Hf73": 2.69, "Hf154": 2.55, "Cl155": -0.74}, "gap_eV": {"r²SCAN+rVV10": 3.98, "HSE06-D3(BJ)": 5.07}, "dipole_e_Å": -0.06}], "notes_on_the_results": {"doubts": ["Its saddle wasn't followed down to the reactants and the products."]}}, {"sort": "an attack at the inhibitor's own O–H", "equation": "[C₄H₉O₃P]H* + HfCl₄ → [C₄H₉O₃P]HfCl₃* + HCl", "outcome": "DFT converged a saddle, which in the learned potential leads from the whole precursor to the products. On the way in between the inhibitors, the potential found no hump that lay above both its own top of the reaction and a level 1.1 eV under the gas.", "values": [{"quantity": "energy of the saddle, from the layer and the gas apart", "eV": {"r²SCAN+rVV10": -0.93, "HSE06-D3(BJ)": -0.99, "optB88-vdW": -0.89, "rev-vdW-DF2": -0.62, "ωB97M-V": -1.1}, "agreement": "The slab's 5 methods with dispersion agree on the sign, and span 0.48 eV, or 52% of r²SCAN+rVV10's value."}, {"quantity": "barrier, from the bound precursor to the saddle", "eV": {"r²SCAN+rVV10": 0.91, "HSE06-D3(BJ)": 0.98, "optB88-vdW": 0.93, "rev-vdW-DF2": 0.89, "ωB97M-V": 0.99}, "agreement": "The slab's 5 methods with dispersion span 0.10 eV, or 11% of r²SCAN+rVV10's value."}, {"quantity": "reaction energy with all the products on the surface, from the layer and the gas apart", "eV": {"r²SCAN+rVV10": -1.21, "HSE06-D3(BJ)": -1.26, "optB88-vdW": -1.17, "rev-vdW-DF2": -0.87, "ωB97M-V": -1.43}, "agreement": "The slab's 5 methods with dispersion agree on the sign, and span 0.56 eV, or 46% of r²SCAN+rVV10's value."}, {"quantity": "reaction energy with its last product in the gas, from the layer and the gas apart", "eV": {"r²SCAN+rVV10": -0.98, "HSE06-D3(BJ)": -1.13, "optB88-vdW": -0.99, "rev-vdW-DF2": -0.75, "ωB97M-V": -1.26}, "agreement": "The slab's 5 methods with dispersion agree on the sign, and span 0.51 eV, or 52% of r²SCAN+rVV10's value."}], "states": [{"state": "the reaction's top", "energy_eV": -0.93, "lengths_Å": {"H135–Cl155": 1.41, "Hf154–O124": 2.19, "O124–H135": 1.43, "Hf154–Cl155": 2.85}, "height_of_its_Hf_above_the_undisturbed_layer's_highest_heavy_atom_Å": -2.2, "bonded_neighbours_Å": {"O124": "P122 1.55, Hf154 2.19", "H135": "Cl155 1.41", "Hf154": "O106 2.05, O124 2.19, Cl158 2.34, Cl157 2.34, Cl156 2.38, Cl155 2.85", "Cl155": "H135 1.41, Hf154 2.85"}, "bader_charges_e": {"O124": -1.49, "H135": 0.47, "Hf154": 2.57, "Cl155": -0.52}, "gap_eV": {"r²SCAN+rVV10": 4.31, "HSE06-D3(BJ)": 5.43}, "dipole_e_Å": -0.5}, {"state": "the products on the surface", "energy_eV": -1.21, "lengths_Å": {"H135–Cl155": 1.36, "Hf154–O124": 2.06, "O124–H135": 2.52, "Hf154–Cl155": 2.93}, "height_of_its_Hf_above_the_undisturbed_layer's_highest_heavy_atom_Å": -2.3, "bonded_neighbours_Å": {"O124": "P122 1.51, Hf154 2.06", "H135": "Cl155 1.36", "Hf154": "O124 2.06, O106 2.07, Cl157 2.36, Cl158 2.36, Cl156 2.40, Cl155 2.93", "Cl155": "H135 1.36, Hf154 2.93"}, "bader_charges_e": {"O124": -1.52, "H135": 0.44, "Hf154": 2.58, "Cl155": -0.47}, "gap_eV": {"r²SCAN+rVV10": 4.3, "HSE06-D3(BJ)": 5.42}, "dipole_e_Å": -0.59}, {"state": "the surface without what leaves", "energy_eV": -0.98, "lengths_Å": {"Hf154–O124": 2.04}, "height_of_its_Hf_above_the_undisturbed_layer's_highest_heavy_atom_Å": -2.5, "bonded_neighbours_Å": {"O124": "P122 1.52, Hf154 2.04", "Hf154": "O106 2.01, O124 2.04, Cl156 2.36, Cl158 2.36, Cl157 2.38"}, "bader_charges_e": {"O124": -1.52, "Hf154": 2.58}, "gap_eV": {"r²SCAN+rVV10": 4.31, "HSE06-D3(BJ)": 5.43}, "dipole_e_Å": -0.38}], "notes_on_the_results": {"doubts": ["The search met a form of the layer that lies 0.20 eV below the one that it was given, and its energies count from that."]}}], "rates": {"celsius": [150, 250, 350], "gas_pressure_Pa": 10, "log10_collisions_with_a_site_per_second": [4.2, 4.1, 4.1], "the_whole_molecule": {"vibrations": "estimated", "entropy_of_adsorption_J_per_mol_K_at_250_C_and_1_bar": -197, "desorption": {"log10_prefactor_per_second_at_250_C": 18.2, "arrhenius_activation_energy_eV_at_250_C": {"r²SCAN+rVV10": 1.82, "rev-vdW-DF2": 1.5, "optB88-vdW": 1.81, "HSE06-D3(BJ)": 1.95, "ωB97M-V": 2.07}, "log10_rate_constant_per_second": {"r²SCAN+rVV10": [-3.5, 0.6, 3.5], "rev-vdW-DF2": [0.3, 3.8, 6.1], "optB88-vdW": [-3.4, 0.8, 3.6], "HSE06-D3(BJ)": [-5.0, -0.6, 2.4], "ωB97M-V": [-6.5, -1.7, 1.5], "spread": [6.8, 5.5, 4.6]}}, "log10_share_of_sites_taken_if_it_did_not_react": {"r²SCAN+rVV10": [0.0, 0.0, -0.1], "rev-vdW-DF2": [0.0, -0.2, -2.0], "optB88-vdW": [0.0, 0.0, -0.1], "HSE06-D3(BJ)": [0.0, 0.0, 0.0], "ωB97M-V": [0.0, 0.0, 0.0], "spread": [0.0, 0.2, 2.0]}}, "reactions": [{"equation": "O–H* + HfCl₄ → O–HfCl₃* + HCl", "vibrations": "from the clean face and estimated", "over_its_transition_state_from_the_bound_molecule": {"log10_prefactor_per_second_at_250_C": 13.1, "arrhenius_activation_energy_eV_at_250_C": {"r²SCAN+rVV10": 0.23, "rev-vdW-DF2": 0.28, "optB88-vdW": 0.29, "HSE06-D3(BJ)": 0.18, "ωB97M-V": 0.19}, "log10_rate_constant_per_second": {"r²SCAN+rVV10": [10.4, 10.9, 11.3], "rev-vdW-DF2": [9.8, 10.5, 10.9], "optB88-vdW": [9.7, 10.3, 10.8], "HSE06-D3(BJ)": [10.9, 11.4, 11.6], "ωB97M-V": [10.8, 11.3, 11.6], "spread": [1.2, 1.1, 0.8]}}, "log10_chance_that_a_colliding_molecule_reacts_before_it_leaves": {"r²SCAN+rVV10": [0.0, 0.0, 0.0], "rev-vdW-DF2": [0.0, 0.0, 0.0], "optB88-vdW": [0.0, 0.0, 0.0], "HSE06-D3(BJ)": [0.0, 0.0, 0.0], "ωB97M-V": [0.0, 0.0, 0.0], "spread": [0.0, 0.0, 0.0]}, "log10_rate_per_site_per_second_if_it_were_the_only_reaction": {"r²SCAN+rVV10": [4.2, 4.1, 4.1], "rev-vdW-DF2": [4.2, 4.1, 4.1], "optB88-vdW": [4.2, 4.1, 4.1], "HSE06-D3(BJ)": [4.2, 4.1, 4.1], "ωB97M-V": [4.2, 4.1, 4.1], "spread": [0.0, 0.0, 0.0]}}, {"equation": "HfCl₄ → HfCl₃* + Cl*", "note": "By r²SCAN+rVV10 at 150 °C its product mostly falls back, so its rate rests on the assumed further step, and would be higher if that is quicker.", "vibrations": "from the clean face and estimated", "over_its_transition_state_from_the_bound_molecule": {"log10_prefactor_per_second_at_250_C": 12.7, "log10_rate_constant_per_second": {"r²SCAN+rVV10": [9.7, 10.2, 10.6], "rev-vdW-DF2": [9.9, 10.4, 10.8], "optB88-vdW": [9.0, 9.7, 10.2], "HSE06-D3(BJ)": [10.5, 10.9, 11.2], "ωB97M-V": [8.7, 9.4, 10.0], "spread": [1.8, 1.5, 1.2]}}, "log10_rate_per_site_per_second_if_it_were_the_only_reaction": {"r²SCAN+rVV10": [-0.4, -0.1, -0.1], "rev-vdW-DF2": [0.2, 0.2, -1.6], "optB88-vdW": [-0.5, -0.2, -0.1], "HSE06-D3(BJ)": [0.7, 0.7, 0.7], "ωB97M-V": [-1.5, -1.1, -0.7], "spread": [2.2, 1.8, 2.3]}}, {"equation": "[C₄H₉O₃P]H* + HfCl₄ → [C₄H₉O₃P]HfCl₃* + HCl, where the inhibitor's group is in square brackets", "vibrations": "estimated", "over_its_transition_state_from_the_bound_molecule": {"log10_prefactor_per_second_at_250_C": 13.1, "log10_rate_constant_per_second": {"r²SCAN+rVV10": [2.4, 4.5, 5.9], "rev-vdW-DF2": [2.6, 4.6, 6.0], "optB88-vdW": [2.1, 4.2, 5.7], "HSE06-D3(BJ)": [1.6, 3.8, 5.3], "ωB97M-V": [1.5, 3.7, 5.2], "spread": [1.1, 0.9, 0.8]}}, "log10_rate_per_site_per_second_if_it_were_the_only_reaction": {"r²SCAN+rVV10": [2.4, 4.0, 4.1], "rev-vdW-DF2": [2.6, 3.9, 3.7], "optB88-vdW": [2.1, 3.9, 4.1], "HSE06-D3(BJ)": [1.6, 3.6, 4.0], "ωB97M-V": [1.5, 3.5, 4.0], "spread": [1.1, 0.5, 0.4]}}]}}, "run_times": ["annealing of the layer with the learned potential PET-MAD and D3(BJ), 2 runs (153 to 169 atoms): 1,025 to 1,207 s each on 16 vCPUs (AMD EPYC).", "search for the precursor's poses on the layer with the learned potential PET-MAD and D3(BJ), 2 runs (158 to 174 atoms): 803 to 1,012 s each on 16 vCPUs (AMD EPYC).", "search for the precursor's reaction in the layer with the learned potential PET-MAD and D3(BJ), 6 runs (158 to 174 atoms): 3,827 to 6,008 s each on 16 vCPUs (AMD EPYC).", "r²SCAN+rVV10 relaxation of a molecule in the DFT code, with the learned potential PET-MAD choosing the steps, 2 runs (2 to 5 atoms): 15 to 19 s each on 8 vCPUs (AMD EPYC).", "r²SCAN+rVV10 single point of a molecule in the DFT code, with a search for lower electronic states, 2 runs (2 to 5 atoms): 16 to 35 s each on 8 vCPUs (AMD EPYC).", "r²SCAN+rVV10 relaxation, with the learned potential PET-MAD choosing the steps, 33 runs (153 to 174 atoms): 43 to 521 s each on 16 vCPUs (AMD EPYC, Intel Xeon).", "anneals by molecular dynamics, and relaxations with a learned potential, and not DFT, 10 runs (158 to 174 atoms): 132 to 203 s each on one shared H100.", "r²SCAN+rVV10 single point, with a search for lower electronic states, 26 runs (153 to 174 atoms): 145 to 505 s each on 16 vCPUs (AMD EPYC, Intel Xeon).", "r²SCAN+rVV10 held relaxation, with the learned potential PET-MAD choosing the steps, 2 runs (174 atoms): 42 to 107 s each on 16 vCPUs (AMD EPYC).", "r²SCAN+rVV10 search for a saddle in the DFT code, with the learned potential PET-MAD choosing the steps, 11 runs (158 to 174 atoms): 111 to 949 s each on 16 vCPUs (AMD EPYC, Intel Xeon).", "rev-vdW-DF2 single point, with a search for lower electronic states, 5 runs (153 to 174 atoms): 63 to 135 s each on 16 vCPUs (AMD EPYC, Intel Xeon).", "optB88-vdW single point, with a search for lower electronic states, 5 runs (153 to 174 atoms): 97 to 135 s each on 16 vCPUs (AMD EPYC, Intel Xeon).", "HSE06-D3(BJ) single point, with a search for lower electronic states, 4 runs (153 to 169 atoms): 20 to 25 s each on one H200.", "ωB97M-V single point, with a search for lower electronic states, 4 runs (153 to 169 atoms): 46 to 75 s each on one H200.", "rev-vdW-DF2 single point of a molecule in the DFT code, with a search for lower electronic states, 2 runs (2 to 5 atoms): 15 to 25 s each on 8 vCPUs (AMD EPYC).", "optB88-vdW single point of a molecule in the DFT code, with a search for lower electronic states, 2 runs (2 to 5 atoms): 11 to 25 s each on 8 vCPUs (AMD EPYC).", "HSE06-D3(BJ) single point of a molecule in the DFT code, with a search for lower electronic states, 2 runs (2 to 5 atoms): 14 to 31 s each on 8 vCPUs (AMD EPYC).", "ωB97M-V single point of a molecule in the DFT code, with a search for lower electronic states, 2 runs (2 to 5 atoms): 35 to 54 s each on 8 vCPUs (AMD EPYC).", "rev-vdW-DF2 single points on 13 structures in the DFT code, with a search for lower electronic states (174 atoms): 924 s on 16 vCPUs (AMD EPYC).", "optB88-vdW single points on 13 structures in the DFT code, with a search for lower electronic states (174 atoms): 1,311 s on 16 vCPUs (AMD EPYC).", "HSE06-D3(BJ) single points on 13 structures in the DFT code, with a search for lower electronic states (174 atoms): 252 s on one H200.", "ωB97M-V single points on 13 structures in the DFT code, with a search for lower electronic states (174 atoms): 867 s on one H200.", "r²SCAN+rVV10 force constants by finite differences in the DFT code, 2 runs (169 to 174 atoms): 543 to 1,268 s each on 16 vCPUs (AMD EPYC).", "r²SCAN+rVV10 force constants by finite differences in the DFT code (5 atoms): 127 s on 8 vCPUs (AMD EPYC).", "rev-vdW-DF2 single points on 9 structures in the DFT code, with a search for lower electronic states (158 atoms): 1,018 s on 16 vCPUs (AMD EPYC).", "optB88-vdW single points on 9 structures in the DFT code, with a search for lower electronic states (158 atoms): 1,052 s on 16 vCPUs (AMD EPYC).", "HSE06-D3(BJ) single points on 9 structures in the DFT code, with a search for lower electronic states (158 atoms): 174 s on one H200.", "ωB97M-V single points on 9 structures in the DFT code, with a search for lower electronic states (158 atoms): 546 s on one H200.", "HSE06-D3(BJ) single point, with a search for lower electronic states (174 atoms): 730 s on 16 vCPUs (Intel Xeon).", "ωB97M-V single point, with a search for lower electronic states (174 atoms): 2,272 s on 16 vCPUs (AMD EPYC)."]}